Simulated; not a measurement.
{"formula": "BiPuCl6", "space_group": "R-3", "property": "magnetic ground state among collinear orders", "method": {"name": "r²SCAN+rVV10", "program": "dft", "known_error": "On compounds of Ce, Yb and the actinides in our tests, it told rightly whether a magnet has a net moment or is an antiferromagnet in 29 of 41, and gave moments to 30 of 43 that have no magnetic order."}, "notes": ["The moments are spins alone, and a site's is that within a sphere whose radius is about 0.4 of its atom's shortest bond.", "The values with spin–orbit coupling rest on a further run, with no atom moved and the spins started along c. All the others leave it out. A small change in an actinide's spin doesn't show that the coupling matters little.", "A partly filled 5f shell has several states in r²SCAN, and a calculation can end in one that is up to 0.1 eV per atom above the lowest, with another gap and another ranking of the magnetic orders.", "The moments on plutonium are the spins alone, without the orbital moment, which opposes the spin and is usually as large or larger. The real moments on plutonium, and their order, may be quite different, or they may vanish. With five 5f electrons plutonium's real moment is about 1 μB at most, and with six it is zero, so a larger spin here doesn't mean a larger real moment.", "r²SCAN puts the filled 5f levels of plutonium too high and the empty ones too low, so the real gap may be much wider than r²SCAN's, as it was by 1.5 to 2 eV in our tests of three dioxides.", "The ground state's two gaps alone don't show whether spin–orbit coupling has inverted the bands.", "With spin–orbit coupling a gap in r²SCAN+rVV10 is usually too narrow, unless the bands are inverted, so it needn't be nearer the real one than the gap without."], "caution": "Some of these results are doubtful; see the notes after them.", "values": {"magnetic_order": "ferromagnetic", "kind_of_order_is_decided_in_this_method": false, "net_moment_μB_per_formula_unit": 5.0, "magnetisation_T": 0.25, "site_moments_μB": {"Pu": 4.7}, "with_spin_orbit": {"sizes_of_spin_moments_μB": {"Pu": 4.53}, "net_spin_moment_μB_per_formula_unit": 4.84}, "without_it_on_the_same_k_points": {"sizes_of_spin_moments_μB": {"Pu": 4.7}, "net_spin_moment_μB_per_formula_unit": 5.0}, "list_of_orders_from_another_structure_or_filling": [{"order": "spins opposed in 2/3 of the Pu–Pu pairs at 6.50 Å and 2/3 at 7.39 Å", "energy_meV_per_magnetic_atom": -15.3}, {"order": "spins opposed in 2/3 of the Pu–Pu pairs at 6.50 Å and half at 7.39 Å", "energy_meV_per_magnetic_atom": -15.2}, {"order": "spins opposed in 2/3 of the Pu–Pu pairs at 6.50 Å and 1/3 at 7.39 Å", "energy_meV_per_magnetic_atom": -12.1}, {"order": "parallel spins", "energy_meV_per_magnetic_atom": 0}]}, "structure": {"cell": {"a": 6.553, "c": 18.723}, "sites": [["Bi", "3a", 0, 0, 0], ["Pu", "3b", 0, 0, 0.5], ["Cl", "18f", 0.0004, 0.3204, 0.2505]], "relaxed_in": "r²SCAN+rVV10", "starting_structure": "a calculated one from the Alexandria database"}, "ground_state": {"method": "r²SCAN+rVV10", "program": "dft", "energy_above_hull_meV_per_atom": 59}, "notes_on_the_results": {"notes": ["By their coarse meshes of k-points, the list's energies can be several meV off.", "The runs in the list of orders had another structure, spin state or filling of the orbitals than the ground state, so their energies don't measure the coupling of its spins.", "The magnetic order is undecided, since the lowest states are too close to rank with confidence. One of them has opposed spins and no net moment, and the values are for another.", "This is the lowest state found from five collinear starts. The list's distances and energies, per Pu, are from rougher runs with fewer k-points, on the structure to which parallel spins first relaxed. With the two compared states relaxed and with the full k-points, the best other state lies 0.2 meV per Pu higher. The list leaves out further states, from +0.8 up.", "Parallel spins gain 25 meV per Pu by a distortion that changes the crystal's symmetry, to which an opposed order led, and the comparison allows for that. Much of that gain may come from another filling of the f orbitals, and not from the atoms' moves.", "A distortion to a lower symmetry strains the crystal by up to 0.5% and shifts atoms by up to 0.01 Å, which is averaged out in the structure that is given. Before that averaging, Pu has 6 Cl (4 at 2.72 and 2 at 2.74 Å)."]}}